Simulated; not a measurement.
{"formula": "PbBi2Nb2O9", "space_group": "I4/mmm", "property": "large polarons", "method": {"name": "r²SCAN, by Fröhlich's model and Feynman's solution of it, from the band masses, the Born charges and the vibrations at Γ", "program": "dft", "known_error": "In our tests on six simple semiconductors and halides, the electrons' coupling lay within 20% of the value that follows from measurements in five (listed by Devreese, arXiv:cond-mat/0004497) and was half of it in CuCl (whose measured phonon we took from memory), and holes, edges of d or f bands and compounds of Pb, Bi or Po weren't tested."}, "notes": ["The values leave out spin–orbit coupling.", "The remaining notes are on the crystal's structure and ground state.", "A real form can lie above another if it is made at high pressure or temperature. DFT can also misrank two forms, as r²SCAN puts rutile above anatase, and hcp Co above bcc.", "The gap in r²SCAN is typically 20 to 30% too narrow, by our tests."], "caution": "Some of these results are doubtful; see the notes after them.", "values": {"electron_frohlich_coupling": null, "electron_polaron_binding_meV": null, "electron_polaron_mass_m_e": null, "hole_frohlich_coupling": null, "hole_polaron_binding_meV": null, "hole_polaron_mass_m_e": null, "mean_longitudinal_polar_phonon_meV": null}, "structure": {"cell": {"a": 3.917, "c": 24.678}, "sites": [["Pb", "2a", 0, 0, 0], ["Bi", "4e", 0, 0, 0.2007], ["Nb", "4e", 0, 0, 0.4119], ["O", "2b", 0, 0, 0.5], ["O", "4d", 0, 0.5, 0.25], ["O", "4e", 0, 0, 0.3363], ["O", "8g", 0, 0.5, 0.0803]], "relaxed_in": "r²SCAN", "starting_structure": "a calculated one from the Materials Project"}, "ground_state": {"method": "r²SCAN", "program": "dft", "energy_above_hull_meV_per_atom": 29, "magnetic_order": "none"}, "notes_on_the_results": {"notes": ["A vibration at Γ is imaginary, at 122i cm⁻¹, so the crystal would distort. That vibration's kinetic energy is 84% O and 11% Pb. The model can't be solved with that vibration. ε∞, which doesn't depend on the vibrations, is 6.45.", "The remaining notes are on the crystal's structure and ground state.", "Another structure of this formula, one from the Materials Project in space group Cmc2_1, lies 29 meV per atom below the crystal."]}, "run_times": {"this_property": ["r²SCAN DFPT Γ-point phonons, permittivity and Born charges with their ground state (14 atoms, 100 k-points, further k-points of its own for the field's response): 47 s on 16 vCPUs (Intel Xeon).", "r²SCAN single point with band energies (14 atoms, 49 k-points, bands at 49 k-points): 16 s on 4 vCPUs (Intel Xeon).", "r²SCAN single point with band energies (14 atoms, 49 k-points, bands at 105 k-points): 7 s on 16 vCPUs (Intel Xeon).", "Together these used 15 vCPU-minutes."]}}